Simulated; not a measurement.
{"formula": "CsPr(SO4)2", "space_group": "Pnna", "property": "band gap", "method": {"name": "HSE06, without phonons or spin–orbit coupling", "program": "our DFT code"}, "notes": ["Real 4f levels can lie within the gap, and absorb light below it.", "The remaining notes are on the crystal's structure and ground state.", "Pr is calculated as trivalent, with its 4f electrons held in the core, so their moment and levels are left out. Its PAW file is pslibrary's, regenerated with an added f projector that was set by agreement with VASP.", "Pr's filled 4f level can really lie above the anions' bands, and narrow the gap greatly. Pr₂O₃'s measured optical gap is 3.9 eV (quoted by Boust et al., arXiv:2110.00400), while in our test HSE06 gave 5.3 with Pr's 4f shell frozen."], "values": {"band_gap_eV": 7.32, "gap_type": "direct", "valence_top_at": "Γ", "conduction_bottom_at": "Γ", "least_direct_gap_eV": 7.32}, "structure": {"cell": {"a": 9.636, "b": 14.142, "c": 5.493}, "sites": [["Cs", "4d", 0.0771, 0.25, 0.25], ["Pr", "4c", 0.25, 0, 0.6768], ["S", "8e", 0.0856, 0.5851, 0.2629], ["O", "8e", 0.0619, 0.1138, 0.776], ["O", "8e", 0.0956, 0.0166, 0.3033], ["O", "8e", 0.1523, 0.6025, 0.5008], ["O", "8e", 0.1576, 0.6387, 0.0672]], "relaxed_in": "r²SCAN", "starting_structure": "a measured one from the Crystallography Open Database"}, "ground_state": {"method": "r²SCAN", "program": "our DFT code", "energy_above_hull_meV_per_atom": 0, "band_gap_eV": 6.09, "magnetic_order_without_4f_moments": "none"}, "notes_on_the_results": {"on_the_method": {"known_error": "In our tests on 19 crystals other than halides to which it gave over 6 eV, HSE06 missed the measured gap, mostly an edge of absorption, by 0.65 eV on average, and was usually too narrow."}}, "run_times": {"this_property": ["Our DFT code, HSE06 single point with band energies (48 atoms, 8 k-points, bands at 4 k-points): 4.3 min on 32 vCPUs (AMD EPYC)."]}}